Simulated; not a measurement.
{"formula": "Mg2Pd4AuSb", "space_group": "R-3m", "property": "electric field gradients and quadrupole couplings", "method": {"name": "r²SCAN", "program": "our DFT code", "known_error": "In our tests on 74 crystals, 83 quadrupole couplings of various elements lay typically 10% from the measured ones, and within 25% four times in five, though small ones can be far off."}, "notes": ["The gradients are for atoms at rest. Vzz is the tensor's principal value of largest size. A coupling is the size of eQVzz/h, for the isotope's tabulated quadrupole moment Q (Stone, IAEA, INDC(NDS)-0833, 2021). A site's number counts its element's sites in the structure's order. The gradients are calculated with harder PAW data than usual, which can change the gradients at elements other than Au by about a tenth.", "Spin–orbit coupling is left out, which can move the gradients at and beside Au and Sb. In our tests it moved some heavy elements' by next to nothing, and Bi's in Bi₂Se₃ by over half."], "caution": "Some of these results are doubtful; see the notes after them.", "values": {"sites": {"Mg": {"Vzz_1e21_V_per_m2": 0.2, "asymmetry": 0.0, "isotope": "25Mg", "quadrupole_coupling_size_MHz": 0.985, "highest_NQR_line_MHz": 0.295}, "Pd1": {"Vzz_1e21_V_per_m2": -1.8, "asymmetry": 0.0, "isotope": "105Pd", "quadrupole_coupling_size_MHz": 28.8, "highest_NQR_line_MHz": 8.64}, "Pd2": {"Vzz_1e21_V_per_m2": 1.52, "asymmetry": 0.0, "isotope": "105Pd", "quadrupole_coupling_size_MHz": 24.3, "highest_NQR_line_MHz": 7.3}, "Sb": {"Vzz_1e21_V_per_m2": -3.53, "asymmetry": 0.0, "isotope": "121Sb", "quadrupole_coupling_size_MHz": 46.3, "highest_NQR_line_MHz": 13.9}}}, "structure": {"cell": {"a": 4.527, "c": 22.233}, "sites": [["Mg", "6c", 0, 0, 0.2578], ["Pd", "6c", 0, 0, 0.1295], ["Pd", "6c", 0, 0, 0.3793], ["Au", "3a", 0, 0, 0], ["Sb", "3b", 0, 0, 0.5]], "relaxed_in": "r²SCAN", "starting_structure": "a calculated one from the Alexandria database"}, "ground_state": {"method": "r²SCAN", "program": "our DFT code", "energy_above_hull_meV_per_atom": 40, "magnetic_order": "none"}, "notes_on_the_results": {"notes": ["At Au, a coarser mesh of k-points changes the gradient by 23%.", "By Löwdin's projections, Au's d orbitals hold 9.79 electrons, and dxy + dx²−y² − (dxz + dyz)/2 − dz² is −0.01, with z along the axis of Vzz. These counts move charge from anions to cations, so they compare only between sites with like neighbours, and to about 0.03 electron. A positive imbalance makes Vzz more positive, but uneven p orbitals, which aren't counted, often outweigh it.", "The gradient at Pd1 and Pd2 is what is left of large parts that cancel. In our repeats of gradients over 0.3 × 10²¹ V/m² that passed our other checks, our DFT code's and VASP's sizes differed by over a quarter at 3 of 36 sites of Pd and 12 of 55 of Pt.", "At Mg, Pd1, Pd2 and Sb, a coarser mesh of k-points may change the gradient by up to a quarter, or by 0.04 × 10²¹ V/m² where it is small."]}, "run_times": {"this_property": ["Our DFT code, r²SCAN single point with electric field gradients (8 atoms, 2,916 k-points, 800 eV cutoff): 32 s on 16 vCPUs (AMD EPYC).", "Our DFT code, r²SCAN single point with electric field gradients (8 atoms, 1,372 k-points, 800 eV cutoff): 67 s on 4 vCPUs (AMD EPYC).", "Our DFT code, r²SCAN single point (8 atoms, 864 k-points): 27 s on 4 vCPUs (AMD EPYC).", "Together these used 15 vCPU-minutes."]}}